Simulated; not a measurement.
{"material": "Li(110) on HfC(110) (rock salt structure)", "family": "metal films on conducting carbides and nitrides", "design": {"metal": "Li(110)", "substrate": "HfC(110)"}, "interface": "Li(110) on HfC(110) (rock salt structure)", "metal_structure": "bcc", "model": "A clean film on a clean face, at 0 K. It is strained to a common cell with at least six of its atoms to a layer, and never to a smaller one or a multiple of that, even where the two lattices match, so it usually meets the face at many different sites. The work of adhesion is the work to part them, or twice the metal's surface energy if that is less. The contact angle follows from it by the Young–Dupré equation.", "method": "r²SCAN+rVV10 with PAW, in the DFT code. The learned potential PET-MAD searched for the face's reconstruction and the film's placing, and DFT relaxed the lowest that it found, with the ceramic's lower half held and the film's outer layers rigid. There is no dipole correction. The film was laid on two reconstructions. The first is from a search of the face's smallest cell, and the second is the lowest that fits this cell from further searches, of larger cells too. The work is counted from the more stable interface, which is the first, to the lower of the two bare slabs and of the two free films. The structures, the distances and the work before the sides relax are that interface's. The ceramic's surface energy is that of the lowest reconstruction that PET-MAD found in short searches of the face's smallest cell and of larger ones, by r²SCAN+rVV10, with its own PAW datasets and a smooth cutoff centred on 390 eV. It was relaxed on the slab's top, and the underside's share was taken off, so that the value is for a slab with it on both faces. A longer search might lower it. Each material's crystal, the ceramic's surface energy and the metal's were calculated once beforehand, and aren't among this design's timed runs. The crystals are from the DFT code, and a surface energy whose method isn't given above is from the DFT code.", "check_against_measurements": {"summary": "The work of adhesion was compared with published wetting, mostly read at second hand (Samsonov 1980, Xiao 1996, Nicholas 1998, Frage 2002, and others). Nearly all is of liquid drops, whose works were divided by 0.78, the median ratio of the liquids' measured tensions to the calculated surface energies. Only six pairs on these crystals were scored, too few for a verdict. Changes between Ag, Cu, Co and Ni on TiN were 0.89 J/m² off, against 1.68 for predicting none. The one change of substrate was 2.7 J/m² off, against a single doubtful angle for Co on ZrN, so the least change is supported only for a change of metal. On TiN and TiC, Ag, Cu, Co and Sn came out 0.5 to 1.2 J/m² too high. Pairs that reacted in the laboratory or were disputed were left out, though some are allowed here, such as Co on TiC. The angle was not scored, and the height is unchecked. Those six are all on the rock salt structure. Two that were found later, Cu on Mo₂C and Ag on Ti₂SnC, were missed by 0.1 and 0.2 J/m². The second was calculated to wet fully, so its value is just twice silver's surface energy. The other structures are unchecked, as are films of Sb, Bi and compounds.", "properties": {"work of adhesion": {"bar": "missed, with an error in a change of 1.30 J/m² where at most 0.45 was allowed, on 4 independent changes where 8 were needed", "least_change_taken_as_resolved": "1.5 J/m²"}}}, "caution": "Some of these results are doubtful; see the notes after them.", "work_of_adhesion_J_per_m2": 1.1, "work_to_part_J_per_m2": 2.49, "work_to_part_before_sides_relax_J_per_m2": 2.99, "work_to_part_by_PET_MAD_J_per_m2": null, "given_back_as_sides_relax_J_per_m2": null, "contact_angle_degrees": 0, "metal_surface_energy_J_per_m2": 0.55, "ceramic_surface_energy_mean_of_both_faces_J_per_m2": 3.9, "first_layer_above_highest_ceramic_atom_angstrom": 2.01, "first_layer_to_nearest_ceramic_atom": {"Li–C": {"least_angstrom": 2.09, "mean_angstrom": 2.78, "film_atoms": 11, "film_atoms_near_the_least": 6, "near_means_within_angstrom": 0.35}, "Li–Hf": {"least_angstrom": 2.96, "mean_angstrom": 2.99, "film_atoms": 11, "film_atoms_near_the_least": 11, "near_means_within_angstrom": 0.35}}, "in_the_top_angstrom_of_a_cell_of_the_bare_face": "1 C and 1 Hf, for the reconstruction under the film", "area_angstrom2": 91.0, "film_principal_strains": [-0.0156, -0.0156], "angle_as_laid_between_film_shortest_in_plane_bond_and_face_shortest_repeat_degrees": 25.2, "k_mesh": [5, 2, 1], "structure_relaxed_by_PET_MAD": {"cell_angstrom": [[3.274, 4.63, 0.0], [-13.096, 9.26, 0.0], [0.0, 0.0, 27.544]], "elements": ["C", "C", "C", "C", "C", "C", "Hf", "Hf", "Hf", "Hf", "Hf", "Hf", "C", "C", "C", "C", "C", "C", "Hf", "Hf", "Hf", "Hf", "Hf", "Hf", "C", "C", "C", "C", "C", "C", "Hf", "Hf", "Hf", "Hf", "Hf", "Hf", "C", "C", "C", "C", "C", "C", "Hf", "Hf", "Hf", "Hf", "Hf", "Hf", "C", "C", "C", "C", "C", "C", "Hf", "Hf", "Hf", "Hf", "Hf", "Hf", "Li", "Li", "Li", "Li", "Li", "Li", "Li", "Li", "Li", "Li", "Li", "Li", "Li", "Li", "Li", "Li", "Li", "Li", "Li", "Li", "Li", "Li", "Li", "Li", "Li", "Li", "Li", "Li", "Li", "Li", "Li", "Li", "Li", "Li", "Li", "Li", "Li", "Li", "Li", "Li", "Li", "Li", "Li", "Li"], "positions_angstrom": [[-9.822, 11.575, 5.5], [-6.548, 6.945, 5.5], [-6.548, 11.575, 5.5], [-3.274, 6.945, 5.5], [0.0, 2.315, 5.5], [0.0, 6.945, 5.5], [-9.822, 9.261, 5.58], [-6.548, 4.631, 5.58], [-6.548, 9.261, 5.58], [-3.274, 4.631, 5.58], [-0.0, 0.001, 5.58], [-0.0, 4.631, 5.58], [-8.186, 9.261, 7.022], [-4.912, 4.631, 7.022], [-4.912, 9.261, 7.022], [-1.638, 4.631, 7.022], [-11.46, 9.261, 7.022], [1.637, 4.631, 7.022], [-8.185, 11.576, 7.056], [-4.911, 6.946, 7.056], [-8.185, 6.946, 7.056], [-1.637, 6.946, 7.056], [1.637, 2.316, 7.056], [-1.637, 2.316, 7.056], [-9.822, 11.576, 8.716], [-6.548, 6.945, 8.716], [-9.822, 6.945, 8.716], [-3.274, 6.945, 8.716], [-0.0, 2.315, 8.716], [-3.274, 2.315, 8.716], [-9.822, 9.26, 8.716], [-6.548, 4.63, 8.716], [-6.548, 9.26, 8.716], [-3.274, 4.63, 8.716], [0.0, 0.0, 8.716], [0.0, 4.63, 8.716], [-8.185, 9.26, 10.395], [-4.911, 4.627, 10.391], [-4.914, 9.26, 10.391], [-1.636, 4.628, 10.397], [-11.457, 9.261, 10.391], [1.636, 4.632, 10.394], [-8.185, 11.576, 10.392], [-4.914, 6.946, 10.387], [-8.187, 6.946, 10.393], [-1.638, 6.944, 10.393], [1.639, 2.318, 10.391], [-1.637, 2.315, 10.397], [-9.825, 11.582, 11.981], [-6.547, 6.938, 11.981], [-6.55, 11.576, 12.004], [-3.283, 6.94, 11.981], [0.008, 2.315, 11.988], [-0.002, 6.943, 12.019], [-9.826, 9.267, 11.859], [-6.553, 4.63, 11.852], [-6.549, 9.258, 11.861], [-3.279, 4.636, 11.857], [0.002, 0.003, 11.852], [0.001, 4.628, 11.86], [-4.889, 11.585, 13.357], [-3.4, 9.264, 14.838], [-1.645, 11.56, 13.369], [-6.434, 13.726, 14.845], [-6.59, 9.444, 14.86], [-9.668, 14.014, 14.843], [-8.222, 11.579, 13.361], [-11.418, 16.244, 13.378], [-8.173, 16.249, 13.386], [-14.787, 16.199, 13.369], [-13.264, 18.313, 14.846], [-1.967, 12.126, 16.938], [-2.148, 9.062, 17.287], [-2.472, 5.927, 17.071], [-4.834, 13.749, 17.301], [-5.027, 10.75, 17.066], [-7.623, 15.396, 17.012], [-7.955, 12.154, 16.983], [-10.184, 17.017, 17.0], [-10.822, 13.917, 17.297], [-12.887, 16.352, 17.07], [-13.06, 14.254, 14.874], [-3.622, 11.601, 19.588], [-3.919, 8.655, 19.588], [-0.943, 10.339, 19.588], [-6.3, 12.864, 19.588], [-6.598, 9.918, 19.588], [-8.979, 14.127, 19.588], [-9.277, 11.18, 19.588], [-11.658, 15.39, 19.588], [-8.681, 17.074, 19.588], [-14.337, 16.653, 19.588], [-11.36, 18.336, 19.588], [-2.133, 12.443, 22.044], [-2.431, 9.497, 22.044], [-2.728, 6.55, 22.044], [-4.812, 13.706, 22.044], [-5.11, 10.76, 22.044], [-7.491, 14.969, 22.044], [-7.788, 12.022, 22.044], [-10.17, 16.232, 22.044], [-10.467, 13.285, 22.044], [-12.848, 17.494, 22.044], [-13.146, 14.548, 22.044]]}, "structure_relaxed_by_DFT": {"cell_angstrom": [[3.274, 4.63, 0.0], [-13.096, 9.26, 0.0], [0.0, 0.0, 27.544]], "elements": ["C", "C", "C", "C", "C", "C", "Hf", "Hf", "Hf", "Hf", "Hf", "Hf", "C", "C", "C", "C", "C", "C", "Hf", "Hf", "Hf", "Hf", "Hf", "Hf", "C", "C", "C", "C", "C", "C", "Hf", "Hf", "Hf", "Hf", "Hf", "Hf", "C", "C", "C", "C", "C", "C", "Hf", "Hf", "Hf", "Hf", "Hf", "Hf", "C", "C", "C", "C", "C", "C", "Hf", "Hf", "Hf", "Hf", "Hf", "Hf", "Li", "Li", "Li", "Li", "Li", "Li", "Li", "Li", "Li", "Li", "Li", "Li", "Li", "Li", "Li", "Li", "Li", "Li", "Li", "Li", "Li", "Li", "Li", "Li", "Li", "Li", "Li", "Li", "Li", "Li", "Li", "Li", "Li", "Li", "Li", "Li", "Li", "Li", "Li", "Li", "Li", "Li", "Li", "Li"], "positions_angstrom": [[-9.822, 11.575, 5.5], [-6.548, 6.945, 5.5], [-6.548, 11.575, 5.5], [-3.274, 6.945, 5.5], [0.0, 2.315, 5.5], [0.0, 6.945, 5.5], [-9.822, 9.261, 5.58], [-6.548, 4.631, 5.58], [-6.548, 9.261, 5.58], [-3.274, 4.631, 5.58], [-0.0, 0.001, 5.58], [-0.0, 4.631, 5.58], [-8.186, 9.261, 7.022], [-4.912, 4.631, 7.022], [-4.912, 9.261, 7.022], [-1.638, 4.631, 7.022], [-11.46, 9.261, 7.022], [1.637, 4.631, 7.022], [-8.185, 11.576, 7.056], [-4.911, 6.946, 7.056], [-8.185, 6.946, 7.056], [-1.637, 6.946, 7.056], [1.637, 2.316, 7.056], [-1.637, 2.316, 7.056], [-9.822, 11.576, 8.716], [-6.548, 6.945, 8.716], [-9.822, 6.945, 8.716], [-3.274, 6.945, 8.716], [0.0, 2.315, 8.716], [-3.274, 2.315, 8.716], [-9.822, 9.26, 8.716], [-6.548, 4.63, 8.716], [-6.548, 9.26, 8.716], [-3.274, 4.63, 8.716], [0.0, 0.0, 8.716], [0.0, 4.63, 8.716], [-8.185, 9.262, 10.39], [-4.909, 4.628, 10.385], [-4.913, 9.262, 10.385], [-1.635, 4.631, 10.392], [-11.456, 9.262, 10.386], [1.636, 4.635, 10.387], [-8.185, 11.576, 10.364], [-4.912, 6.946, 10.359], [-8.184, 6.947, 10.363], [-1.638, 6.947, 10.365], [1.639, 2.317, 10.361], [-1.634, 2.316, 10.366], [-9.824, 11.586, 11.966], [-6.544, 6.939, 11.965], [-6.547, 11.578, 11.998], [-3.283, 6.947, 11.968], [0.012, 2.314, 11.972], [0.001, 6.945, 12.017], [-9.823, 9.268, 11.872], [-6.549, 4.632, 11.862], [-6.546, 9.256, 11.871], [-3.277, 4.639, 11.867], [0.004, 0.002, 11.862], [0.004, 4.626, 11.871], [-4.872, 11.577, 13.318], [-3.383, 9.234, 14.867], [-1.644, 11.562, 13.334], [-6.432, 13.64, 14.87], [-6.595, 9.493, 14.871], [-9.65, 14.024, 14.865], [-8.219, 11.576, 13.322], [-11.4, 16.246, 13.331], [-8.165, 16.238, 13.347], [-14.793, 16.198, 13.327], [-13.205, 18.212, 14.872], [-1.984, 12.136, 16.941], [-2.152, 9.028, 17.328], [-2.512, 5.898, 17.07], [-4.821, 13.734, 17.324], [-5.023, 10.755, 17.088], [-7.63, 15.364, 17.044], [-7.978, 12.153, 17.019], [-10.221, 17.001, 16.937], [-10.831, 13.91, 17.315], [-12.94, 16.299, 17.157], [-13.034, 14.351, 14.902], [-3.618, 11.603, 19.608], [-3.916, 8.657, 19.608], [-0.94, 10.341, 19.608], [-6.297, 12.866, 19.608], [-6.595, 9.92, 19.608], [-8.976, 14.129, 19.608], [-9.274, 11.182, 19.608], [-11.655, 15.392, 19.608], [-8.678, 17.076, 19.608], [-14.333, 16.655, 19.608], [-11.357, 18.338, 19.608], [-2.13, 12.445, 22.065], [-2.428, 9.499, 22.065], [-2.725, 6.552, 22.065], [-4.809, 13.708, 22.065], [-5.106, 10.762, 22.065], [-7.488, 14.971, 22.065], [-7.785, 12.024, 22.065], [-10.166, 16.234, 22.065], [-10.464, 13.287, 22.065], [-12.845, 17.496, 22.065], [-13.143, 14.55, 22.065]]}, "work_of_adhesion_is_capped": "The calculated work to part is larger than the metal's own work of cohesion, so the work of adhesion is the latter. The work to part is the interface's, and a margin of under about 0.1 J/m² doesn't settle which would break first.", "notes_on_the_results": {"warnings": ["The first layer's atoms have moved sideways against one another by 1.0 Å in rms, so that layer has turned or rearranged under the rest of the film, and the results are for that structure.", "The film lies on a reconstruction that, when bare, is 0.21 J/m² above the other. The work to part assumes that the face has time to rebuild as it's bared, and would be 2.70 J/m² if it hadn't. A film that is laid cold may stay on the lower reconstruction, where it takes 2.13 J/m² to part.", "The lowest reconstruction that was found lies 0.05 J/m² below the bare slab to which the work to part is counted, but doesn't fit this cell. So the work may be up to that much too high. The searches were short, so there may be lower ones.", "In every placing that PET-MAD tried, some atom left its layer, so this interface is not abrupt."], "why_null": "work_to_part_by_PET_MAD_J_per_m2 and given_back_as_sides_relax_J_per_m2 weren't calculated for the slabs that give the work to part."}, "run_times": ["search of a film's placings with PET-MAD (104 atoms): 140 s on 16 vCPUs (AMD EPYC).", "r²SCAN+rVV10 relaxation of a slab, 5 runs (44 to 104 atoms): 31 to 548 s each on 16 vCPUs (AMD EPYC, Intel Xeon).", "r²SCAN+rVV10 single point of a bare slab, 2 runs (60 atoms): 42 to 49 s each on 16 vCPUs (AMD EPYC, Intel Xeon).", "r²SCAN+rVV10 single point of a bare film in the DFT code, 2 runs (44 atoms): 9 s each on 16 vCPUs (AMD EPYC).", "r²SCAN+rVV10 single point of a joined cell, 2 runs (104 atoms): 36 to 45 s each on 16 vCPUs (AMD EPYC, Intel Xeon).", "search of a film's placings with PET-MAD (104 atoms): 122 s on 16 vCPUs (Intel Xeon).", "r²SCAN+rVV10 relaxation of a joined cell (104 atoms): 189 s on 16 vCPUs (Intel Xeon).", "r²SCAN+rVV10 relaxation of a bare slab, 2 runs (60 atoms): 152 to 656 s each on 16 vCPUs (AMD EPYC, Intel Xeon).", "r²SCAN+rVV10 relaxation of a bare film in the DFT code, 2 runs (44 atoms): 24 to 112 s each on 16 vCPUs (AMD EPYC)."]}